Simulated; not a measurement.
{"material": "amorphous SiO₂/largely crystalline HfO₂ with an oxide layer of 50% Ag and 50% Ba", "family": "dipole layers between amorphous silica and largely crystalline hafnia", "design": {"dopant": "Ag", "codopant": "Ba", "share": 50}, "added_cations_1e14_per_cm2": {"Ag": 3.63, "Ba": 3.63}, "method": "Learned potentials made this structure. NEP89 quenched the two films, and PET-MAD relaxed them, and then, with every mass set to 25 u, melted the middle of the stack at 5000 K, held it at 3200 K for 4.5 ps, cooled it to 1400 K in 9 ps and then to 100 K, and relaxed it. r²SCAN at 500 eV (PAW, Γ point, dipole correction) then relaxed it for up to 12 steps, towards 0.12 eV/Å. Atoms tagged 0 stayed where the potentials put them, and those tagged 2 moved as one body. The undoped stacks' and crystalline oxides' values were calculated beforehand in the DFT code, with the same PAW files. A threshold shift is the vacuum step of a blank, which is the same stack with a layer of HfO₂, less this stack's.", "check_against_measurements": "This method missed its check: for six elements, differences between mean shifts were 0.32 V off, where 0.25 was allowed and predicting no change gives 0.44. That supports a large change's direction, and not its size. The other quantities are unchecked. No measured shift was compared for Ag. No measured shift was compared for Ba.", "limits": "There is no silicon channel, gate metal or fixed charge, and the layer was put at the interface by hand. The potentials have no explicit long-range electrostatics. PET-MAD's energies favour large dipoles more than r²SCAN's do, so it probably exaggerates differences between layers. The slab's free faces can set its gap. The melt's height is fixed by an assumed volume for each oxide, which the added thickness mostly repeats.", "note": "This is one small glass. Its step scatters from glass to glass by 0.6 to 1.2 V, depending on the layer, so only the mean of many is a prediction. A state's shares are as the DFT code divides it among the atoms, and another division would give other shares.", "zero_of_the_shifts": "The blank only adds HfO₂ to HfO₂, which should shift nothing, yet its vacuum step lies 0.26 ± 0.05 V from that of the stack with no layer, for an unknown cause. So the zero of these shifts is unsure by about that much, and those from the blank were mostly more negative than the measured ones.", "threshold_shift_of_all_cells_V": {"mean": -1.157, "standard_error": 0.089, "cells": 121, "mean_from_the_stack_with_no_layer": -0.899}, "r2SCAN": {"vacuum_step_hafnia_less_silica_eV": 0.133, "slab_gap_eV": 2.723, "highest_filled_state_shares": {"O": 0.43, "Si": 0.0, "Hf": 0.04, "Ag": 0.53, "Ba": 0.0}, "lowest_empty_state_shares": {"O": 0.44, "Si": 0.04, "Hf": 0.03, "Ag": 0.41, "Ba": 0.08}, "threshold_shift_V": -1.994, "largest_force_left_eV_per_angstrom": 0.114, "dopants": {"Ag": {"effective_coordination_number": 3.02, "oxygen_bond_angstrom": 2.286, "share_of_its_oxygens_on_Si": 0.31, "share_of_its_oxygens_on_Hf": 0.69}, "Ba": {"effective_coordination_number": 4.81, "oxygen_bond_angstrom": 2.666, "share_of_its_oxygens_on_Si": 0.38, "share_of_its_oxygens_on_Hf": 0.75}}, "Si_O_Si_bridges": 45, "oxygens_on_one_Si": 6, "O_O_bonds": 0}, "structure_from_the_learned_potentials": {"cell_angstrom": [10.5, 10.5, 29.0], "elements": "O O O O Si O Si O O O O O Si O O Si Si Si O Si Si O O O Si O Si O O Si O O O Si O O O O O Si Si O O Si O O O O O Si Si O O O O O O Si Si O Si O O O Si Si O O Si O O Si O Hf Hf O O O O O O O O O O O O Hf O O Hf Hf O O O Hf Hf O O Hf O Hf Hf O Hf Hf Hf Hf O O Hf O Hf O O O O O O O O O O Hf O O O O Hf Hf Hf Hf O O O O Hf O Hf O O Hf O O O Ag Ba O Ag Ba O O Ag O Ba Ba O Ag", "tags": "01001111001000010100011011110001001000001110110010001011111100011010110121211222221112211222122211121112112111222212111121112122211212222221211111111111111111", "positions_angstrom": [[7.958, 3.794, 7.592], [5.804, 6.45, 11.474], [5.118, 6.359, 5.292], [9.864, 5.05, 6.041], [2.872, 9.763, 9.433], [1.271, 3.074, 10.066], [4.31, 3.696, 10.074], [7.065, 0.134, 12.136], [9.252, 0.925, 7.743], [0.346, 1.408, 5.61], [3.864, 4.912, 11.062], [6.62, 9.999, 7.606], [1.799, 3.466, 8.554], [5.679, 4.941, 7.38], [5.818, 0.955, 5.433], [0.724, 8.916, 10.999], [1.825, 1.175, 6.288], [6.368, 9.198, 11.747], [1.164, 7.209, 6.499], [4.845, 2.131, 5.983], [5.746, 4.946, 5.748], [5.895, 3.693, 9.64], [7.487, 2.753, 11.787], [1.703, 10.051, 6.293], [2.219, 1.91, 10.804], [6.228, 8.921, 10.092], [7.404, 6.611, 11.493], [5.68, 4.31, 12.933], [5.318, 7.782, 7.621], [0.31, 5.913, 7.073], [3.46, 8.271, 5.947], [3.763, 2.418, 10.955], [8.858, 8.914, 8.772], [5.643, 9.071, 8.555], [2.384, 8.918, 10.738], [2.117, 8.838, 8.372], [7.311, 4.863, 5.283], [4.976, 3.59, 5.231], [1.847, 2.175, 7.576], [2.095, 8.552, 6.773], [9.294, 7.45, 9.326], [0.675, 8.875, 12.577], [8.026, 5.34, 12.302], [9.296, 1.217, 6.114], [7.583, 8.091, 12.187], [3.372, 3.83, 8.776], [4.357, 10.012, 8.873], [9.771, 6.56, 8.098], [8.073, 6.655, 10.023], [6.4, 3.652, 8.064], [5.002, 7.804, 6.021], [8.697, 2.614, 5.537], [0.025, 7.553, 10.398], [8.28, 0.032, 5.564], [0.036, 10.153, 10.125], [8.312, 0.908, 10.05], [5.071, 9.057, 12.654], [9.254, 10.481, 9.11], [8.095, 1.269, 11.618], [3.773, 6.141, 13.354], [6.719, 10.214, 5.968], [3.318, 1.574, 5.71], [5.481, 2.404, 7.493], [1.579, 1.56, 12.241], [0.298, 1.606, 13.329], [8.514, 4.124, 6.095], [2.323, 0.735, 9.73], [6.064, 8.851, 5.344], [7.273, 3.959, 12.858], [9.474, 1.235, 12.464], [1.253, 4.799, 7.805], [4.759, 5.507, 12.291], [6.253, 2.468, 21.945], [1.295, 9.751, 19.111], [7.718, 2.466, 23.338], [9.386, 2.498, 16.474], [5.206, 7.55, 20.108], [1.0, 5.968, 21.948], [1.0, 9.473, 21.945], [1.003, 2.471, 21.955], [8.976, 9.481, 21.747], [3.764, 7.722, 23.704], [0.175, 3.906, 20.095], [5.682, 2.522, 17.728], [0.721, 10.318, 17.295], [6.57, 4.214, 23.767], [3.727, 9.482, 21.748], [1.755, 2.467, 19.923], [0.831, 2.395, 18.142], [3.762, 4.22, 23.714], [5.14, 7.716, 22.238], [7.723, 5.965, 23.336], [5.426, 4.294, 20.162], [1.325, 7.721, 23.757], [8.978, 2.469, 21.755], [5.134, 0.718, 22.237], [6.752, 5.876, 19.831], [8.103, 1.634, 18.863], [0.393, 0.751, 20.149], [10.384, 0.721, 22.24], [5.442, 0.792, 20.061], [7.619, 7.45, 17.246], [4.974, 9.509, 19.169], [6.576, 7.716, 23.763], [3.596, 6.556, 18.7], [3.8, 1.734, 17.728], [7.723, 9.47, 23.334], [6.46, 2.571, 19.613], [7.258, 8.652, 15.708], [2.814, 0.69, 19.216], [2.472, 5.968, 23.334], [6.25, 9.468, 21.948], [2.471, 2.47, 23.342], [9.01, 4.22, 23.711], [9.813, 4.844, 17.487], [1.318, 0.718, 23.766], [2.645, 2.18, 16.139], [5.943, 6.307, 18.063], [1.761, 6.009, 18.816], [7.813, 4.147, 19.392], [9.01, 0.718, 23.712], [4.681, 10.423, 17.362], [3.248, 3.261, 18.924], [10.344, 6.544, 18.619], [6.567, 0.718, 23.763], [7.671, 5.789, 15.982], [3.76, 0.721, 23.71], [1.322, 4.222, 23.769], [10.388, 7.721, 22.235], [9.476, 3.167, 18.591], [0.697, 1.545, 16.272], [10.386, 4.218, 22.243], [0.256, 8.154, 19.829], [8.977, 5.971, 21.751], [9.014, 7.722, 23.704], [3.73, 5.966, 21.751], [2.471, 9.473, 23.332], [3.727, 2.473, 21.756], [5.135, 4.215, 22.242], [9.674, 7.629, 17.108], [6.251, 5.964, 21.952], [9.18, 4.542, 15.511], [3.123, 8.517, 18.761], [0.343, 3.027, 14.104], [6.761, 9.07, 18.38], [2.981, 4.353, 16.376], [1.307, 5.236, 12.762], [8.367, 6.804, 19.171], [2.957, 9.686, 12.911], [7.213, 0.637, 16.541], [10.278, 5.81, 14.548], [0.473, 0.488, 14.497], [5.947, 4.434, 16.603], [7.844, 3.551, 14.286], [9.673, 8.397, 14.563], [4.791, 7.873, 15.057], [3.618, 6.316, 16.761], [8.356, 9.962, 19.711]]}, "structure_after_r2SCAN": {"cell_angstrom": [10.5, 10.5, 29.0], "elements": "O O O O Si O Si O O O O O Si O O Si Si Si O Si Si O O O Si O Si O O Si O O O Si O O O O O Si Si O O Si O O O O O Si Si O O O O O O Si Si O Si O O O Si Si O O Si O O Si O Hf Hf O O O O O O O O O O O O Hf O O Hf Hf O O O Hf Hf O O Hf O Hf Hf O Hf Hf Hf Hf O O Hf O Hf O O O O O O O O O O Hf O O O O Hf Hf Hf Hf O O O O Hf O Hf O O Hf O O O Ag Ba O Ag Ba O O Ag O Ba Ba O Ag", "tags": "01001111001000010100011011110001001000001110110010001011111100011010110121211222221112211222122211121112112111222212111121112122211212222221211111111111111111", "positions_angstrom": [[7.958, 3.794, 7.592], [5.788, 6.485, 11.425], [5.118, 6.359, 5.292], [9.864, 5.05, 6.041], [2.874, 9.775, 9.424], [1.282, 3.066, 10.054], [4.312, 3.704, 10.057], [7.059, 0.205, 12.076], [9.252, 0.925, 7.743], [0.346, 1.408, 5.61], [3.85, 4.942, 10.997], [6.62, 9.999, 7.606], [1.799, 3.466, 8.554], [5.679, 4.941, 7.38], [5.818, 0.955, 5.433], [0.745, 8.962, 10.989], [1.825, 1.175, 6.288], [6.362, 9.279, 11.695], [1.164, 7.209, 6.499], [4.845, 2.131, 5.983], [5.746, 4.946, 5.748], [5.904, 3.69, 9.634], [7.594, 2.809, 11.884], [1.703, 10.051, 6.293], [2.244, 1.91, 10.783], [6.266, 8.942, 10.058], [7.382, 6.673, 11.485], [5.667, 4.318, 12.823], [5.318, 7.782, 7.621], [0.31, 5.913, 7.073], [3.46, 8.271, 5.947], [3.786, 2.421, 10.931], [8.858, 8.914, 8.772], [5.643, 9.071, 8.555], [2.398, 8.936, 10.727], [2.117, 8.838, 8.372], [7.311, 4.863, 5.283], [4.976, 3.59, 5.231], [1.847, 2.175, 7.576], [2.095, 8.552, 6.773], [9.31, 7.461, 9.331], [0.72, 8.934, 12.564], [8.014, 5.428, 12.307], [9.296, 1.217, 6.114], [7.531, 8.154, 12.181], [3.379, 3.819, 8.746], [4.357, 10.012, 8.873], [9.771, 6.56, 8.098], [8.086, 6.687, 10.03], [6.4, 3.652, 8.064], [5.002, 7.804, 6.021], [8.697, 2.614, 5.537], [0.041, 7.588, 10.403], [8.28, 0.032, 5.564], [0.057, 10.171, 10.089], [8.348, 0.965, 10.04], [5.027, 9.17, 12.537], [9.254, 10.49, 9.114], [8.14, 1.315, 11.618], [3.791, 6.204, 13.299], [6.719, 10.214, 5.968], [3.318, 1.574, 5.71], [5.481, 2.404, 7.493], [1.624, 1.434, 12.181], [0.335, 1.8, 13.205], [8.514, 4.124, 6.095], [2.346, 0.755, 9.681], [6.064, 8.851, 5.344], [7.276, 4.055, 12.882], [9.512, 1.165, 12.453], [1.253, 4.799, 7.805], [4.738, 5.53, 12.233], [6.198, 3.222, 21.846], [1.306, 10.436, 19.186], [7.663, 3.219, 23.239], [9.421, 3.146, 16.389], [5.188, 8.272, 20.014], [0.945, 6.722, 21.849], [0.946, 10.226, 21.846], [0.948, 3.225, 21.856], [8.921, 10.235, 21.648], [3.709, 8.476, 23.605], [0.138, 4.692, 19.984], [5.632, 3.222, 17.671], [0.699, 10.95, 17.381], [6.516, 4.968, 23.668], [3.672, 10.236, 21.65], [1.744, 3.218, 19.845], [0.804, 3.108, 18.072], [3.708, 4.974, 23.616], [5.085, 8.47, 22.14], [7.668, 6.719, 23.238], [5.374, 5.038, 20.055], [1.271, 8.475, 23.658], [8.924, 3.223, 21.657], [5.079, 1.472, 22.138], [6.726, 6.599, 19.774], [8.038, 2.351, 18.755], [0.333, 1.506, 20.071], [10.33, 1.475, 22.141], [5.415, 1.526, 19.975], [7.618, 8.206, 17.229], [4.986, 10.236, 19.102], [6.521, 8.47, 23.664], [3.581, 7.296, 18.631], [3.761, 2.422, 17.676], [7.668, 10.224, 23.235], [6.432, 3.302, 19.551], [7.325, 9.359, 15.646], [2.772, 1.445, 19.192], [2.418, 6.722, 23.235], [6.195, 10.221, 21.85], [2.416, 3.223, 23.243], [8.955, 4.974, 23.612], [9.615, 5.529, 17.437], [1.264, 1.472, 23.667], [2.587, 2.792, 16.079], [5.963, 7.064, 17.976], [1.749, 6.743, 18.726], [7.79, 4.858, 19.37], [8.955, 1.472, 23.613], [4.66, 11.138, 17.335], [3.207, 4.006, 18.808], [10.309, 7.18, 18.611], [6.512, 1.472, 23.664], [7.501, 6.52, 15.792], [3.706, 1.475, 23.612], [1.267, 4.976, 23.67], [10.333, 8.475, 22.136], [9.436, 3.839, 18.54], [0.681, 2.104, 16.29], [10.332, 4.972, 22.144], [0.202, 8.824, 19.797], [8.922, 6.725, 21.652], [8.96, 8.476, 23.605], [3.675, 6.72, 21.652], [2.417, 10.227, 23.233], [3.673, 3.227, 21.658], [5.08, 4.968, 22.143], [9.68, 8.245, 17.064], [6.196, 6.718, 21.853], [8.96, 5.15, 15.519], [3.105, 9.252, 18.745], [0.346, 3.348, 13.527], [6.778, 9.806, 18.301], [2.927, 5.012, 16.336], [1.215, 5.599, 12.695], [8.336, 7.544, 19.136], [2.948, 9.77, 12.929], [7.141, 1.356, 16.399], [10.185, 6.201, 14.514], [0.483, 0.93, 14.565], [5.891, 5.125, 16.654], [7.744, 3.847, 14.388], [9.666, 8.88, 14.543], [5.129, 7.923, 14.864], [3.606, 6.995, 16.698], [8.523, 10.621, 19.495]]}, "run_times": ["melt and quench of 2 cells with the learned potential PET-MAD, 64 runs (158 atoms): 1,926 to 5,491 s each on 4 vCPUs (AMD EPYC, Intel Xeon).", "r²SCAN relaxation, 122 runs (158 atoms): 113 to 1,238 s each on 16 vCPUs (AMD EPYC, Intel Xeon).", "HSE06 single point, 3 runs (158 atoms): 436 to 869 s each on 16 vCPUs (AMD EPYC, Intel Xeon)."]}